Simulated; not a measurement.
{"formula": "CaAu4Ge2", "space_group": "C2/m", "property": "electric field gradients and quadrupole couplings", "method": {"name": "r²SCAN", "program": "dft", "known_error": "These runs use's own PAW data, which differ from the ground state's."}, "notes": ["The gradients are for atoms at rest. Vzz is the tensor's principal value of largest size. A coupling is the size of eQVzz/h, for the isotope's tabulated quadrupole moment Q (Stone, IAEA, INDC(NDS)-0833, 2021).", "Spin–orbit coupling is left out, which can move the gradients at and beside Au. In our tests it moved some heavy elements' by next to nothing, and Bi's in Bi₂Se₃ by over half."], "caution": "Some of these results are doubtful; see the notes after them.", "values": {"sites": {"Ca": {"Vzz_1e21_V_per_m2": 1.35, "asymmetry": 0.38, "isotope": "43Ca", "quadrupole_coupling_size_MHz": 1.33, "highest_NQR_line_MHz": 0.281}, "Au": {"Vzz_1e21_V_per_m2": -22.6, "asymmetry": 0.11, "Vzz_axis": "at 20° to its shortest bond (to Ge)", "isotope": "197Au", "quadrupole_coupling_size_MHz": 298, "highest_NQR_line_MHz": 150}, "Ge": {"Vzz_1e21_V_per_m2": 5.6, "asymmetry": 0.6, "isotope": "73Ge", "quadrupole_coupling_size_MHz": 26.5, "highest_NQR_line_MHz": 4.29}}}, "structure": {"cell": {"a": 7.576, "b": 5.935, "c": 6.685, "beta": 106.25}, "sites": [["Ca", "2a", 0, 0, 0], ["Au", "8j", 0.1674, 0.2449, 0.6701], ["Ge", "4i", 0.4541, 0, 0.8009]], "relaxed_in": "r²SCAN", "starting_structure": "a calculated one from the Alexandria database"}, "ground_state": {"method": "r²SCAN", "program": "dft", "energy_above_hull_meV_per_atom": 31, "magnetic_order": "none"}, "notes_on_the_results": {"notes": ["Among the atoms of Au, Vzz lies along 2 different directions.", "By Löwdin's projections in the DFT code, Au's d orbitals hold 9.69 electrons, and dxy + dx²−y² − (dxz + dyz)/2 − dz² is +0.09, with z along the axis of Vzz. These counts move charge from anions to cations, so they compare only between sites with like neighbours, and to about 0.03 electron. A positive imbalance makes Vzz more positive, but uneven p orbitals, which aren't counted, often outweigh it.", "The gradient at Au is less sure than the known error says. Those of linear gold(I) were 11 to 38% too small, and those of square-planar gold(III) up to 1.9 mm/s off, most of all where the measured one is near zero.", "At Ca and Ge, a coarser mesh of k-points may change the gradient by up to a quarter, or by 0.04 × 10²¹ V/m² where it is small."]}, "run_times": {"this_property": ["r²SCAN single point with electric field gradients (7 atoms, 2,890 k-points): 41 s on 16 vCPUs (Intel Xeon).", "r²SCAN single point with electric field gradients on a coarser k-mesh as a check (7 atoms, 1,352 k-points): 87 s on 4 vCPUs (Intel Xeon).", "r²SCAN single point (7 atoms, 600 k-points): 40 s on 4 vCPUs (AMD EPYC).", "Together these used 19 vCPU-minutes."]}}